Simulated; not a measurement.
{"formula": "Y4PtBi", "space_group": "P2_1/m", "property": "magnetic moments under pressure", "method": {"name": "r²SCAN, from cells of slightly less and more volume with the shape and atoms relaxed, at 0 K", "program": "dft", "known_error": "In our tests of r²SCAN on three strongly magnetic metals, the net moment's fall with pressure was within 12% of the measured one in two of them, but three times too small in YFe₂, and in 29 crystals whose d ln m/d ln V was 1 or more, another meta-GGA found no magnetic order in half, and typically differed by a factor of two in the rest."}, "notes": ["The values leave out spin–orbit coupling."], "caution": "The crystal's structure or ground state is in some doubt; see the notes after the results.", "values": {"log_moment_slope_with_log_volume": -6.72, "hydrostatic_bulk_modulus_GPa": 55.0}, "structure": {"cell": {"a": 6.253, "b": 6.648, "c": 8.723, "beta": 109.69}, "sites": [["Y", "2e", 0.0629, 0.25, 0.4], ["Y", "2e", 0.1018, 0.25, 0.8884], ["Y", "4f", 0.4948, 0.0007, 0.296], ["Pt", "2e", 0.7674, 0.25, 0.5713], ["Bi", "2e", 0.7, 0.25, 0.0445]], "relaxed_in": "r²SCAN", "starting_structure": "a calculated one from the Alexandria database"}, "ground_state": {"method": "r²SCAN", "program": "dft", "energy_above_hull_meV_per_atom": 66, "magnetic_order": "ferromagnetic", "kind_of_order_is_decided_in_this_method": false}, "notes_on_the_results": {"notes": ["With 2% less and more volume (steps of 0.02 in ln V), and the shape and atoms relaxed, in the same magnetic order, the pressure changes by +1.15 and −1.05 GPa, which is a bulk modulus of 55.0 GPa. Each 1% of volume changes a by 0.47%, b by 0.42% and c by 0.08%, and the angles too.", "The integral of the spin density's size, which is 0.08 μB per atom, changes by +11.29% when squeezed and by −15.59% when stretched, so d ln m/d ln V is −6.72. The net moment changes by +0.020 and −0.033 μB per formula unit.", "The remaining notes are on the crystal's structure and ground state.", "The magnetic order is undecided, since a rougher run with opposed spins, which are slight within the atomic spheres, ended near or below parallel spins and wasn't followed up. DFT often gives a metal weak moments that the real one lacks, so this one's may not be real.", "The moments vanish in a run with spin–orbit coupling, so the magnetic order that is given may exist only without it."]}, "run_times": {"this_property": ["r²SCAN relaxation in a fixed cell, 7 runs (12 atoms, 270 k-points, spin-polarised): from 2.6 min (3 steps) to 7.0 min (5 steps) on 16 vCPUs (Intel Xeon), summing to 28 min."]}}